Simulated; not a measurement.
{"material": "amorphous Sc₂O₃", "defect": "Mg in place of Sc", "method": "These results are calculated by density functional theory, in the hybrid HSE06 unless a key names another functional. The film is modelled by 6 periodic cells, with no surface, which were chosen from 11 for a low energy and a wide gap. First the learned potential PET-MAD-S 1.6 quenched them from the melt at about 300 K/ps, with springs to keep hot anions from pairing. r²SCAN then aged each by keeping whichever of over 100 local disturbances lowered it, and r²SCAN+rVV10 relaxed it to zero stress. Plain r²SCAN then relaxed its atoms once more. Each site is a random Sc atom of a cell. The film only relaxes about the defect, and isn't melted or annealed with it, so an impurity that was there during growth may be bonded otherwise. Our plane-wave PAW DFT code relaxed each charge at fixed volume and spin, first in r²SCAN (500 eV) from distorted starts and from the neighbouring charges' structures, and then in HSE06 (450 eV) from the best of those, at Γ. Spin–orbit coupling and zero-point motion are left out. Charged cells have Kumagai and Oba's correction, and vertical levels that of Gake et al., both in our own code, with the film's dielectric constants from perturbation theory in r²SCAN, at Γ in one to three of its cells.", "known_error": "In our tests, mostly on vacancies, H and main-group guests in oxides and nitrides, a site's thermodynamic level in HSE06 moved by 0.05 eV in VASP at the same structures (root mean square), by 0.2 in a cell four times as large, and by 0.2 with 60% more starts, which moved a mean of six sites by 0.1. Most hardly moved, and a few by 1 eV or more. Those starts moved HSE06's vertical levels by 0.4 eV, and formation energies in both HSE06 and r²SCAN by 0.2, apart from two sites in Si₃N₄. Where we compared them, HSE06's gaps of such cells lay from about 1.5 eV under measured ones (SiO₂ and AlN) to about 1 over (Nb₂O₅), so whether a level near an edge is in a real film's gap isn't settled.", "check_against_measurements": "In HSE06, eleven vertical levels in amorphous oxides were 0.9 eV from measured absorption, photoemission and detrapping energies (root mean square), which misses our bar of 0.6, though an absorption also has the attraction that these leave out. The error in a change was 1.2 eV, against 2.1 for predicting none. HSE06's thermodynamic levels in two silicate glasses failed against redox potentials in melts: under 80% of pairs were in order, and changes were worse than predicting none. A melt compensates each charge and these cells don't, and the errors follow the defect's charge, by about 1 eV for each unit.", "definitions": "A level is the Fermi level at which two relaxed charges are equal in energy, whatever barrier lies between them. A vertical level keeps the atoms of its first charge, and has no attraction between electron and hole. Each method's edges are its own highest filled and lowest empty levels of the same cell with nothing added. They can be tail states, and they and the film's own traps can lie on the miscoordinated atoms that a fast quench leaves. U is the level at which a charge gains an electron less that at which it loses one. It is given only at sites where every carrier is on or beside the defect, and the spin on the Mg changes in both steps with no bond between anions made or broken, so its mean needn't be the difference of the mean levels. A carrier counts as spread if under about half of it lies in a sphere of 15 atoms' volume. So small a cell can't hold a shallow, hydrogen-like state. A state with no unpaired electron is spin-restricted. Each method has its own state of each charge, which is the lowest that it found, except that one with a spread carrier has to be 0.7 eV lower to count, and one with a carrier trapped elsewhere 0.5 eV. Charges that weren't tried can be lower, as the film itself can trap further carriers. A bond is any contact within 0.45 Å of the covalent radii's sum that no third atom bridges at over 80°. Formation energies have the Fermi level at the method's own valence edge, and exchange atoms with hcp Mg and hcp Sc. They leave out what the glass itself gained, where undoing the defect shows a gain. If the Mg held all the change, its formal valence would be the charge plus 3. An atom's spin or share is that in its Voronoi cell.", "charges_tried": ["0", "−1"], "site": "2 of 6", "place_angstrom": [6.23, 3.95, 0.29], "bonds_of_the_Sc_that_was_there_in_r2scan": "O at 2.05, O at 2.05, O at 2.07, O at 2.07, O at 2.21 Å", "the_host_cells_atoms_by_number_of_bonds_in_r2scan": {"O": {"3": 11, "4": 45, "5": 7}, "Sc": {"5": 8, "6": 30, "7": 4}}, "structure_before_relaxing_made_from_the_r2scan_host": {"lattice_angstrom": [[10.679, -0.24, -0.028], [-0.235, 10.701, 0.098], [-0.025, 0.101, 10.913]], "positions_angstrom": {"O1": [5.92, 8.95, 7.25], "O2": [6.5, 0.96, 1.56], "O3": [4.73, 3.15, 10.09], "O4": [3.81, 9.25, 5.46], "O5": [9.81, 4.94, 9.51], "O6": [1.84, 2.61, 9.66], "O7": [7.62, 6.35, 4.8], "O8": [2.94, 4.02, 7.15], "O9": [4.9, 6.62, 2.49], "O10": [10.43, 7.69, 9.77], "O11": [0.27, 3.4, 7.5], "O12": [9.78, 7.19, 1.46], "O13": [8.66, 9.43, 6.65], "O14": [5.4, 3.87, 2.18], "O15": [4.37, 1.11, 4.86], "O16": [0.79, 4.89, 5.34], "O17": [3.0, 8.47, 8.51], "O18": [10.64, 4.6, 1.45], "O19": [6.37, 9.04, 4.39], "O20": [2.04, 5.55, 9.33], "O21": [6.69, 1.15, 6.98], "O22": [1.56, 1.5, 5.84], "O23": [7.28, 8.79, 1.49], "O24": [6.85, 0.42, 9.81], "O25": [7.48, 5.99, 2.14], "O26": [5.34, 8.42, 10.46], "O27": [2.29, 5.14, 2.94], "O28": [6.1, 3.7, 5.0], "O29": [8.24, 4.05, 6.85], "O30": [1.29, 0.36, 8.32], "O31": [7.5, 6.68, 7.44], "O32": [1.8, 9.59, 10.68], "O33": [0.9, 9.57, 5.97], "O34": [9.41, 0.89, 8.47], "O35": [2.54, 3.85, 0.85], "O36": [9.06, 3.63, 4.31], "O37": [9.48, 1.37, 5.72], "O38": [9.7, -0.19, 11.23], "O39": [3.92, 1.31, 7.78], "O40": [8.08, 3.59, 1.12], "O41": [8.03, 8.69, 9.21], "O42": [1.45, 1.08, 0.92], "O43": [2.27, 7.43, 3.95], "O44": [7.36, 2.96, 9.67], "O45": [1.53, 10.26, 3.21], "O46": [9.19, 9.48, 3.32], "O47": [4.82, 6.32, 5.17], "O48": [4.97, 6.29, 7.97], "O49": [2.33, 6.69, 6.5], "O50": [10.19, 6.74, 4.07], "O51": [10.32, 6.41, 6.93], "O52": [7.57, 6.5, 10.36], "O53": [10.01, 2.49, 10.49], "O54": [8.98, 1.26, 2.2], "O55": [6.88, 1.05, 4.25], "O56": [2.14, 6.92, 0.93], "O57": [3.67, 1.61, 2.14], "O58": [4.33, 9.41, 2.17], "O59": [0.57, 2.4, 3.29], "O60": [5.45, 3.69, 7.64], "O61": [4.99, 5.65, 10.79], "O62": [4.11, 0.42, 10.58], "O63": [3.42, 3.53, 4.47], "Sc64": [9.56, 3.13, 2.46], "Sc65": [4.39, 2.8, 6.05], "Sc66": [9.19, 6.71, 8.6], "Sc67": [9.34, 5.32, 5.41], "Sc68": [2.61, 10.26, 1.5], "Sc69": [2.02, 2.23, 7.72], "Sc70": [4.03, 4.77, 8.87], "Sc71": [5.4, 2.01, 3.08], "Sc72": [3.97, 7.75, 6.91], "Sc73": [6.36, 5.16, 6.64], "Sc74": [5.76, 1.93, 8.77], "Sc75": [3.26, 2.12, 0.15], "Sc76": [9.01, 8.55, 0.05], "Sc77": [5.55, 10.08, 0.5], "Sc78": [1.72, 7.7, 9.99], "Sc79": [8.94, 5.42, 0.62], "Sc80": [-0.39, 10.89, 6.84], "Sc81": [1.17, 5.24, 7.44], "Sc82": [2.37, 3.09, 2.8], "Sc83": [7.77, 2.39, 5.55], "Sc84": [7.61, 10.4, 8.22], "Sc85": [6.18, 7.11, 0.94], "Sc86": [0.82, 4.22, 10.56], "Sc87": [7.37, 8.13, 5.98], "Sc88": [0.87, 7.71, 5.48], "Sc89": [8.61, 7.55, 3.05], "Sc90": [3.53, 5.56, 1.33], "Sc91": [5.51, 10.53, 5.68], "Sc92": [6.29, 7.58, 8.94], "Sc93": [2.85, 10.33, 9.07], "Sc94": [9.14, 3.12, 8.57], "Sc95": [0.04, 0.42, 2.34], "Sc96": [0.89, 6.57, 2.48], "Sc97": [4.29, 8.16, 3.73], "Sc98": [7.44, 10.43, 3.02], "Sc99": [6.1, 5.31, 3.58], "Sc100": [2.54, -0.04, 4.89], "Sc101": [2.83, 5.45, 4.86], "Sc102": [0.22, 2.91, 5.29], "Sc103": [8.21, 1.5, 0.21], "Sc104": [0.36, 1.0, 10.06], "Mg105": [6.23, 3.95, 0.29]}}, "gap_in_hse06_ev": 5.66, "gap_in_r2scan_ev": 4.41, "levels": [{"charges": "0/−1", "above_valence_edge_in_hse06_ev": 0.91, "below_conduction_edge_in_hse06_ev": 4.76, "above_valence_edge_in_r2scan_ev": 0.28, "notes_on_hse06": ["Here the spin changes on the atoms beside the Mg, and hardly on the Mg itself."]}], "vertical_levels": [{"from_charge": "0", "to_charge": "−1", "above_valence_edge_in_hse06_ev": 2.65, "below_conduction_edge_in_hse06_ev": 3.02}], "states_in_hse06": [{"charge": "0", "unpaired_electrons": 1, "carriers": "on or beside the defect", "lowest_of_the_charges_tried_at_fermi_levels": "below 0.91 eV", "formation_energy_in_r2scan_ev": 4.34, "bonds_of_the_added_Mg": "O at 1.99, O at 2.01, O at 2.02, O at 2.03, O at 2.27 Å", "atoms_with_most_spin": [{"atom": "O44", "spin": 0.52, "from_the_added_atom_angstrom": 2.3, "bonds": "Sc at 2.13, Sc at 2.16, Mg at 2.27, Sc at 2.34 Å"}, {"atom": "O40", "spin": 0.44, "from_the_added_atom_angstrom": 2.0, "bonds": "Mg at 2.01, Sc at 2.12, Sc at 2.24, Sc at 2.24 Å"}], "other_minima": [{"uncorrected_energy_over_this_in_hse06_ev": 0.36, "unpaired_electrons": 1}], "unpaired_electrons_tried_in_either_method": [1], "starts": {"HSE06": 3, "r²SCAN": 9}, "largest_force_ev_per_angstrom": 0.04, "relaxed_positions_of_atoms_that_moved_over_0.15_angstrom": {"O40": [7.97, 3.54, 0.94], "O44": [7.44, 3.03, 9.81], "O52": [7.66, 6.65, 10.35], "Mg105": [6.07, 3.86, 0.41]}}, {"charge": "−1", "unpaired_electrons": 0, "lowest_of_the_charges_tried_at_fermi_levels": "above 0.91 eV", "formation_energy_in_r2scan_ev": 4.63, "correction_included_in_hse06_ev": 0.18, "bonds_of_the_added_Mg": "O at 2.02, O at 2.04, O at 2.06, O at 2.06, O at 2.35 Å", "unpaired_electrons_tried_in_either_method": [0], "starts": {"HSE06": 1, "r²SCAN": 7}, "largest_force_ev_per_angstrom": 0.011, "relaxed_positions_of_atoms_that_moved_over_0.15_angstrom": {"O52": [7.65, 6.63, 10.37], "Mg105": [6.14, 3.87, 0.38]}}]}